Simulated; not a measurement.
{"formula": "La2PtAl3", "space_group": "P6_3/mmc", "property": "Bader charges", "method": {"name": "r²SCAN, with Bader's analysis of the density", "program": "our DFT code", "known_error": "In our tests on over 100 crystals, our DFT code's and VASP's mean charges of an element differed by 0.01 e in the median, and by about 0.3 e at most, in perchlorates, where our DFT code's match a calculation with all the electrons."}, "notes": ["A Bader charge is not an oxidation state: in a salt it's usually smaller, and in an alloy it also counts how the atoms share the space.", "Our own script averages the atoms' charges, and gives any maximum of the density on a bond between two like atoms of a non-metal or metalloid to those atoms.", "Electrons between the atoms, as in an electride, count as an atom's unless the density has a maximum there.", "The values leave out spin–orbit coupling."], "structure": {"cell": {"a": 5.87, "c": 8.569}, "sites": [["La", "4f", "1/3", "2/3", 0.0694], ["Pt", "2a", 0, 0, 0], ["Al", "6h", 0.8428, 0.6856, 0.25]], "relaxed_in": "r²SCAN", "starting_structure": "a calculated one from the Alexandria database"}, "values": {"mean_charges_e": {"La": 1.09, "Pt": -3.19, "Al": 0.34}, "mean_basin_volumes_Å3": {"La": 22.8, "Pt": 33.1, "Al": 16.4}}, "ground_state": {"method": "r²SCAN", "program": "our DFT code", "energy_above_hull_meV_per_atom": 32, "magnetic_order": "none"}, "run_times": {"this_property": ["Our DFT code, r²SCAN single point with Bader charges (12 atoms, 486 k-points): 32 s on 4 vCPUs (AMD EPYC)."]}}